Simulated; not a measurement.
{"material": "IrSn₂ on InAlAs₂(001)", "family": "metallic compounds on III–V and II–VI semiconductors", "design": {"semiconductor": "InAlAs2", "face": "(001)", "contact": "IrSn2"}, "name": "IrSn₂ on InAlAs₂(001)", "semiconductor": "InAlAs2", "semiconductor_face": "(001)", "contact": "IrSn2", "contact_structure": "relaxed from COD 9009019", "contact_space_group": "Fm-3m", "spin": "none, so any magnetic order is left out", "terminating_element": null, "segregated_element": null, "method": "Periodic cells of alternating semiconductor and contact, each with two interfaces and its own orientation of the contact, which takes the strain. The learned potential PET-MAD chose each cell's endings and arrangement. Our DFT code then relaxed all but the semiconductor's middle in r²SCAN (with that build's own PAW datasets, at 570 eV). That build's own runs of the bulk crystals set its energies and levels against tables of the crystals' lattices, energies of formation and HSE06 band edges. Those tables and the comparison with measurements were made beforehand, with older builds of our DFT code. The potential searched the cell twice, on slabs with 6 and with 12 Å of the contact, and the first structure was kept unless the second was over 0.02 J/m² lower by that potential. A barrier joins r²SCAN's Fermi level to the bulk's HSE06 band edges through the electrostatic potential in that middle, with spin–orbit coupling in the valence edge. It and the interface energy are means of the cell's two interfaces. The interface energy is against the bulk semiconductor and the strained contact, whose strain energy is the learned potential's, at the chemical potentials given, which are in the middle of any range that is left free, and against the pure element for any added atoms. That with no reservoir has each cell at the potentials that favour it least, of those that the two crystals allow with the difference between the two mixed elements held as given. A relaxation has settled once its forces are under 0.12 eV/Å and the next step promises under 0.03 eV, or once they are under 0.35 eV/Å and two steps have gained under 0.03 eV.", "check_against_measurements": {"summary": "This method failed its comparison with measurements on such contacts. Against 47 published barriers of cleanly laid contacts on III–V crystals, nearly all pure metals and two on an antimony-covered face, it was 0.30 eV off (root mean square), and 0.19 eV too low on average. The difference between two contacts on one crystal was 0.22 eV off, which is worse than the 0.17 eV of predicting none, though the difference between two semiconductors under one metal did beat that. These compounds, the ordered alloys and interface energies are unchecked. So these values are this method's, and aren't known to be a real contact's.", "properties": {}}, "notes": ["with one cell, the barrier is that of the arrangement found, and another search could give a different one", "arsenic's chemical potential is against its layers as r²SCAN relaxed them, which lie much further apart than in grey arsenic", "every interface is clean and at 0 K; the search lets the outer 3 to 4 Å of each crystal mix, which for a reactive metal can take up most or all of the contact, as that may be only 11 Å thick", "the search is short and can miss the lowest arrangement, and the barriers have no image lowering or band bending", "the k-mesh is shifted to leave out the zone's centre, so states at a band's very edge aren't sampled; a negative barrier means that the Fermi level lies in the band, and its size is rough", "VASP supplied the band edges' small steps from the k-mesh to the true extrema, and the spin–orbit shift", "the two mixed elements' chemical potentials differ as the energies of formation of InAs and AlAs do, or as nearly as the contact allows", "InAlAs₂ is an ordered crystal, which stands for the alloy with equal parts"], "caution": "Some of these results are doubtful; see the notes after them.", "electron_barrier_eV": 0.79, "hole_barrier_eV": 0.57, "hse06_band_gap_eV": 1.36, "interface_energy_J_per_m2": 0.9, "interface_energy_with_no_reservoir_J_per_m2": 1.25, "values_are": "means over the cells", "cells_without_a_result": 0, "barrier_standard_error_eV": 0.14, "barrier_standard_error_is": "from the 0.14 eV by which such a contact's cells usually scatter", "chemical_potentials_against_the_elements_eV": {"In": -0.37, "Al": -0.85, "As": -0.37, "Ir": -0.57, "Sn": -0.29}, "cells": [{"contact_face": "(100)", "contact_strains_percent": [3.2, 3.2], "area_angstrom2": 86.3, "formula": "Al20As41In25Ir16Sn40", "electron_barrier_eV": 0.79, "hole_barrier_eV": 0.57, "interface_energy_J_per_m2": 0.9, "rough_electron_barriers_at_the_semiconductors_upper_and_lower_faces_from_the_field_in_its_middle_eV": [0.68, 0.89], "k_mesh": [4, 4, 1], "largest_force_eV_per_angstrom": 0.059, "relaxation_settled": true, "thickest_mixed_layer_angstrom": 0.0, "contact_atoms": 56, "contact_atoms_over_3.6_angstrom_from_the_semiconductors": 40, "structure_from_the_learned_potential": {"lattice_angstrom": [[4.156, 8.311, 0.0], [-8.311, 4.156, 0.0], [2.214, -0.052, 41.171]], "species": ["Sn", "Sn", "Sn", "Sn", "Sn", "Sn", "Sn", "Sn", "Ir", "Ir", "Ir", "Ir", "Sn", "Sn", "Sn", "Sn", "Sn", "Sn", "Sn", "Sn", "As", "In", "In", "In", "In", "In", "As", "As", "As", "As", "As", "Al", "Al", "Al", "Al", "Al", "As", "As", "As", "As", "As", "In", "In", "In", "In", "In", "As", "As", "As", "As", "As", "Al", "Al", "Al", "Al", "Al", "As", "As", "As", "As", "As", "In", "In", "In", "In", "In", "As", "As", "As", "As", "As", "Al", "Al", "Al", "Al", "Al", "As", "As", "As", "As", "As", "In", "In", "In", "In", "In", "As", "As", "As", "As", "As", "Al", "Al", "Al", "Al", "Al", "As", "As", "As", "As", "As", "In", "In", "In", "In", "In", "Sn", "Sn", "Sn", "Sn", "Sn", "Sn", "Sn", "Sn", "Ir", "Ir", "Ir", "Ir", "Sn", "Sn", "Sn", "Sn", "Sn", "Sn", "Sn", "Sn", "Ir", "Ir", "Ir", "Ir", "Sn", "Sn", "Sn", "Sn", "Sn", "Sn", "Sn", "Sn", "Ir", "Ir", "Ir", "Ir"], "cartesian_positions_angstrom": [[-0.158, 9.318, -16.156], [-3.233, 8.257, -16.086], [-4.37, 11.416, -16.058], [-5.303, 4.191, -16.05], [0.865, 6.157, -15.998], [-2.19, 5.148, -15.988], [-1.18, 2.056, -15.974], [-6.371, 7.235, -15.962], [-2.243, 10.441, -14.658], [1.858, 8.24, -14.504], [-4.252, 6.201, -14.413], [-0.121, 4.109, -14.286], [-0.161, 9.375, -13.169], [-3.742, 8.611, -13.13], [-4.197, 11.65, -12.966], [-5.134, 3.986, -12.923], [1.263, 6.065, -12.881], [-2.23, 5.125, -12.855], [-1.32, 2.055, -12.844], [-6.386, 7.107, -12.82], [-1.864, 8.606, -11.286], [-6.268, 5.718, -10.263], [1.993, 6.922, -10.198], [-2.013, 6.161, -10.17], [-2.061, 1.469, -10.104], [-2.081, 10.976, -10.055], [-4.179, 6.221, -8.688], [-4.246, 10.435, -8.642], [0.025, 2.046, -8.607], [-4.105, 2.143, -8.572], [0.028, 6.207, -8.562], [-4.093, 4.197, -7.231], [-4.177, 8.328, -7.333], [-0.012, -0.007, -7.216], [0.047, 4.128, -7.256], [-0.06, 8.334, -7.248], [-6.209, 4.152, -5.906], [-6.205, 8.302, -5.91], [2.043, 8.316, -5.899], [-2.027, 4.162, -5.894], [-2.131, 8.314, -5.919], [-2.078, 10.389, -4.298], [-6.233, 6.233, -4.298], [2.078, 6.233, -4.298], [-2.078, 2.078, -4.298], [-2.078, 6.233, -4.298], [-4.156, 2.078, -2.695], [-4.156, 6.233, -2.695], [-4.156, 10.389, -2.695], [0.0, 2.078, -2.695], [-0.0, 6.233, -2.695], [-4.156, 4.156, -1.348], [-4.156, 8.311, -1.348], [0.0, 0.0, -1.348], [0.0, 4.156, -1.348], [0.0, 8.311, -1.348], [-6.233, 4.156, 0.0], [-6.233, 8.311, 0.0], [2.078, 8.311, 0.0], [-2.078, 4.156, 0.0], [-2.078, 8.311, 0.0], [-2.078, 10.389, 1.603], [-6.233, 6.233, 1.603], [2.078, 6.233, 1.603], [-2.078, 2.078, 1.603], [-2.078, 6.233, 1.603], [-4.156, 2.078, 3.206], [-4.156, 6.233, 3.206], [-4.156, 10.389, 3.206], [0.0, 2.078, 3.206], [-0.0, 6.233, 3.206], [-4.156, 4.156, 4.554], [-4.156, 8.311, 4.554], [0.0, 0.0, 4.554], [0.0, 4.156, 4.554], [0.0, 8.311, 4.554], [-6.232, 4.159, 5.907], [-6.234, 8.304, 5.913], [2.075, 8.295, 5.906], [-2.081, 4.127, 5.899], [-2.075, 8.33, 5.9], [-2.08, 6.228, 7.455], [-2.113, 2.051, 7.515], [-2.052, 10.404, 7.52], [2.089, 6.224, 7.522], [-6.252, 6.228, 7.523], [-4.132, 6.246, 9.082], [-0.027, 6.202, 9.085], [-0.038, 2.038, 9.128], [-4.127, 10.405, 9.132], [-0.001, 10.38, 9.174], [-0.053, 4.127, 10.43], [-4.104, 8.314, 10.435], [-4.1, 4.207, 10.469], [-0.054, 8.243, 10.471], [-4.162, 12.455, 10.524], [-6.237, 8.289, 11.69], [-6.178, 4.224, 11.822], [2.015, 8.214, 11.836], [-2.116, 8.252, 11.903], [-2.039, 4.176, 11.901], [-1.435, 10.416, 13.274], [-2.759, 2.025, 13.285], [1.835, 6.071, 13.394], [-6.042, 6.349, 13.398], [-2.076, 6.207, 13.685], [-4.245, 7.102, 15.776], [0.08, 5.193, 15.788], [-3.112, 4.089, 15.851], [-1.018, 8.229, 15.853], [-2.196, 11.326, 15.874], [2.157, 9.279, 15.872], [-7.373, 5.997, 15.888], [-5.126, 10.456, 15.894], [-3.193, 9.159, 17.363], [-0.975, 3.119, 17.384], [-5.218, 5.024, 17.389], [1.058, 7.241, 17.434], [-4.183, 7.118, 18.935], [-3.102, 4.065, 18.939], [-1.072, 8.217, 18.934], [0.016, 5.153, 18.947], [-2.103, 11.276, 18.94], [2.1, 9.315, 18.934], [-7.253, 6.147, 18.967], [-5.206, 10.282, 18.973], [-0.004, 10.301, 20.477], [-4.147, 12.373, 20.473], [-2.089, 6.14, 20.49], [-6.229, 8.212, 20.496], [-3.128, 4.068, 22.049], [-7.275, 6.142, 22.062], [-1.05, 8.219, 22.021], [-5.187, 10.291, 22.053], [-2.076, 11.343, 22.052], [2.081, 9.258, 22.0], [-4.158, 7.182, 22.057], [-0.003, 5.099, 22.037], [1.037, 7.149, 23.58], [-3.133, 9.242, 23.618], [-1.02, 3.049, 23.601], [-5.206, 5.135, 23.63]]}, "structure_relaxed_in_r2scan": {"lattice_angstrom": [[4.156, 8.311, 0.0], [-8.311, 4.156, 0.0], [2.21, -0.048, 41.208]], "species": ["Sn", "Sn", "Sn", "Sn", "Sn", "Sn", "Sn", "Sn", "Ir", "Ir", "Ir", "Ir", "Sn", "Sn", "Sn", "Sn", "Sn", "Sn", "Sn", "Sn", "As", "In", "In", "In", "In", "In", "As", "As", "As", "As", "As", "Al", "Al", "Al", "Al", "Al", "As", "As", "As", "As", "As", "In", "In", "In", "In", "In", "As", "As", "As", "As", "As", "Al", "Al", "Al", "Al", "Al", "As", "As", "As", "As", "As", "In", "In", "In", "In", "In", "As", "As", "As", "As", "As", "Al", "Al", "Al", "Al", "Al", "As", "As", "As", "As", "As", "In", "In", "In", "In", "In", "As", "As", "As", "As", "As", "Al", "Al", "Al", "Al", "Al", "As", "As", "As", "As", "As", "In", "In", "In", "In", "In", "Sn", "Sn", "Sn", "Sn", "Sn", "Sn", "Sn", "Sn", "Ir", "Ir", "Ir", "Ir", "Sn", "Sn", "Sn", "Sn", "Sn", "Sn", "Sn", "Sn", "Ir", "Ir", "Ir", "Ir", "Sn", "Sn", "Sn", "Sn", "Sn", "Sn", "Sn", "Sn", "Ir", "Ir", "Ir", "Ir"], "cartesian_positions_angstrom": [[-0.179, 9.312, -16.143], [-3.232, 8.254, -16.074], [-4.368, 11.427, -16.103], [-5.31, 4.189, -16.086], [0.871, 6.169, -16.026], [-2.186, 5.151, -16.006], [-1.18, 2.062, -16.02], [-6.38, 7.23, -15.991], [-2.263, 10.449, -14.629], [1.865, 8.276, -14.504], [-4.263, 6.201, -14.439], [-0.125, 4.09, -14.349], [-0.17, 9.398, -13.132], [-3.78, 8.619, -13.11], [-4.222, 11.667, -13.032], [-5.14, 4.009, -12.991], [1.231, 6.068, -12.924], [-2.215, 5.15, -12.884], [-1.357, 2.096, -12.873], [-6.393, 7.111, -12.831], [-1.898, 8.62, -11.251], [-6.266, 5.693, -10.241], [2.021, 6.895, -10.201], [-2.002, 6.162, -10.174], [-2.066, 1.459, -10.112], [-2.08, 10.984, -10.018], [-4.171, 6.213, -8.673], [-4.243, 10.422, -8.604], [0.023, 2.039, -8.596], [-4.102, 2.129, -8.553], [0.045, 6.199, -8.56], [-4.085, 4.189, -7.224], [-4.176, 8.311, -7.314], [-0.018, -0.009, -7.199], [0.054, 4.124, -7.25], [-0.061, 8.318, -7.247], [-6.204, 4.155, -5.9], [-6.204, 8.303, -5.897], [2.035, 8.315, -5.888], [-2.02, 4.161, -5.886], [-2.128, 8.309, -5.91], [-2.078, 10.389, -4.298], [-6.233, 6.233, -4.298], [2.078, 6.233, -4.298], [-2.078, 2.078, -4.298], [-2.078, 6.233, -4.298], [-4.156, 2.078, -2.695], [-4.156, 6.233, -2.695], [-4.156, 10.389, -2.695], [0.0, 2.078, -2.695], [0.0, 6.233, -2.695], [-4.156, 4.156, -1.348], [-4.156, 8.311, -1.348], [0.0, 0.0, -1.348], [0.0, 4.156, -1.348], [0.0, 8.311, -1.348], [-6.233, 4.156, 0.0], [-6.233, 8.311, 0.0], [2.078, 8.311, 0.0], [-2.078, 4.156, 0.0], [-2.078, 8.311, 0.0], [-2.078, 10.389, 1.603], [-6.233, 6.233, 1.603], [2.078, 6.233, 1.603], [-2.078, 2.078, 1.603], [-2.078, 6.233, 1.603], [-4.156, 2.078, 3.206], [-4.156, 6.233, 3.206], [-4.156, 10.389, 3.206], [0.0, 2.078, 3.206], [0.0, 6.233, 3.206], [-4.156, 4.156, 4.554], [-4.156, 8.311, 4.554], [0.0, 0.0, 4.554], [0.0, 4.156, 4.554], [0.0, 8.311, 4.554], [-6.231, 4.158, 5.906], [-6.234, 8.305, 5.916], [2.074, 8.296, 5.906], [-2.081, 4.129, 5.899], [-2.074, 8.329, 5.9], [-2.077, 6.228, 7.457], [-2.111, 2.052, 7.514], [-2.05, 10.402, 7.519], [2.086, 6.226, 7.523], [-6.245, 6.226, 7.523], [-4.129, 6.242, 9.079], [-0.027, 6.197, 9.084], [-0.036, 2.034, 9.113], [-4.127, 10.407, 9.119], [-0.001, 10.378, 9.166], [-0.055, 4.115, 10.425], [-4.106, 8.318, 10.422], [-4.104, 4.2, 10.471], [-0.046, 8.242, 10.47], [-4.161, 12.456, 10.514], [-6.235, 8.287, 11.656], [-6.183, 4.222, 11.817], [2.023, 8.22, 11.835], [-2.115, 8.264, 11.888], [-2.044, 4.148, 11.902], [-1.436, 10.416, 13.291], [-2.769, 2.005, 13.338], [1.806, 6.063, 13.371], [-5.998, 6.358, 13.38], [-2.053, 6.208, 13.622], [-4.17, 7.088, 15.773], [0.03, 5.22, 15.787], [-3.088, 4.092, 15.887], [-1.041, 8.234, 15.88], [-2.276, 11.382, 15.861], [2.273, 9.228, 15.87], [-7.338, 5.986, 15.893], [-5.137, 10.466, 15.894], [-3.191, 9.178, 17.352], [-0.955, 3.124, 17.365], [-5.175, 5.042, 17.398], [1.02, 7.253, 17.418], [-4.166, 7.134, 18.949], [-3.088, 4.06, 18.959], [-1.078, 8.223, 18.961], [0.009, 5.162, 18.959], [-2.084, 11.288, 18.937], [2.087, 9.319, 18.941], [-7.246, 6.144, 18.961], [-5.214, 10.301, 18.966], [-0.001, 10.305, 20.446], [-4.145, 12.379, 20.414], [-2.086, 6.139, 20.454], [-6.231, 8.221, 20.428], [-3.126, 4.072, 22.063], [-7.268, 6.156, 22.052], [-1.042, 8.229, 22.062], [-5.198, 10.29, 22.054], [-2.094, 11.342, 22.035], [2.093, 9.262, 22.016], [-4.159, 7.19, 22.064], [0.004, 5.11, 22.051], [1.044, 7.156, 23.602], [-3.145, 9.249, 23.645], [-1.018, 3.047, 23.62], [-5.219, 5.138, 23.63]]}}], "notes_on_the_results": {"notes": ["the search could add or remove atoms at the chemical potentials given, as if from a reservoir, and the interface energy includes what that gained; had the two crystals been their only source, with pure elements left over or the alloy's proportions shifted, the same cells would give 1.25 J/m², or less if those elements reacted in turn", "along (001) this ordered alloy is a stack of pure planes, and the search tried only three of each face's four endings, so which parent compound's layer meets the contact, and a surplus of up to a plane, may come from that limit or from only a slight preference"]}, "run_times": ["structure search with the learned potential PET-MAD (140 atoms): 743 s on 16 vCPUs (Intel Xeon).", "structure search with the learned potential PET-MAD, 2 runs (138 to 142 atoms): 520 to 754 s each on 16 vCPUs (AMD EPYC, Intel Xeon).", "r²SCAN relaxation of a contact's cell in our DFT code (142 atoms): 195 s on 32 vCPUs (Intel Xeon).", "r²SCAN single point of a contact's cell in our DFT code (142 atoms): 133 s on 60 vCPUs (AMD EPYC).", "r²SCAN single point of the bulk semiconductor in our DFT code (4 atoms): 5 s on 16 vCPUs (Intel Xeon).", "r²SCAN single points of the bulk references in our DFT code, 5 runs (1 to 4 atoms): 5 to 32 s each on 8 vCPUs (AMD EPYC, Intel Xeon).", "r²SCAN single points of the bulk references in our DFT code, 2 runs (1 to 2 atoms): 5 to 7 s each on 16 vCPUs (AMD EPYC)."]}